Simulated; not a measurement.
{"formula": "Ba2MnF6", "space_group": "I4/mmm", "property": "refractive index and optical absorption", "method": {"name": "r²SCAN+U by independent particles, moved to HSE06's gap, without excitons, local fields, phonons or spin–orbit coupling", "program": "dft", "known_error": "We have no test on magnets, and in our tests on 54 other crystals with direct gaps over 1.2 eV, it missed the refractive index measured below the gap by 3% on average."}, "notes": ["In a magnet one shift for all transitions is crude, and those within an ion's own shell, which colour many such crystals, are missing.", "The onsets share the error of HSE06's gap. We have no test on such salts of divalent manganese, and in our tests on ten ionic halides without moments, to which it gave 4 to 6 eV, HSE06 was 1.1 to 2.6 eV narrower than the measured band gap.", "The remaining notes are on the crystal's structure and ground state.", "In our tests on five chlorides and bromides, the gap in r²SCAN with a U was up to 1.5 eV too narrow. We have tested no fluoride, whose gap may be several eV too narrow.", "r²SCAN+U can choose the wrong magnetic order, or give one to a crystal that really has none."], "caution": "The crystal's structure or ground state is in some doubt; see the notes after the results.", "values": {"refractive_index_at_long_wavelengths": 1.57, "electronic_permittivity": 2.46, "refractive_index_at_589_nm": 1.58, "refractive_index_at_589_nm_by_polarisation": {"across c": 1.58, "along c": 1.57}, "birefringence_at_long_wavelengths": 0.01, "birefringence_at_589_nm": 0.011, "abbe_number": 75, "onset_of_direct_absorption_at_1_per_μm_eV": 6.25, "onset_above_band_gap_eV": 1.11, "onset_of_direct_absorption_at_10_per_μm_eV": 6.62, "direct_absorption_at_589_nm_per_μm": 0, "efficiency_of_an_ideal_solar_cell_0.5_μm_thick_by_direct_absorption_percent": 0.0}, "structure": {"cell": {"a": 4.195, "c": 16.146}, "sites": [["Ba", "4e", 0, 0, 0.3456], ["Mn", "2a", 0, 0, 0], ["F", "4c", 0, 0.5, 0], ["F", "4d", 0, 0.5, 0.25], ["F", "4e", 0, 0, 0.1268]], "relaxed_in": "r²SCAN+U (U = 1.7 eV on Mn)", "starting_structure": "a calculated one from the Alexandria database"}, "ground_state": {"method": "r²SCAN+U", "program": "dft", "energy_above_hull_meV_per_atom": 23, "magnetic_order": "antiferromagnetic"}, "notes_on_the_results": {"notes": ["Every transition is moved up by 1.00 eV, which makes the least direct gap 5.24 eV, as in HSE06. The band gap in HSE06 is 5.14 eV, and without phonons nothing is absorbed between the two.", "The transition across r²SCAN+U's least direct gap is forbidden or nearly so: its Kane energy 2|p|²/m is under 0.01 eV. The first transition at that point whose mean Kane energy is 1 eV or more lies 3.03 eV higher.", "Direct absorption that is under 1 per μm, but can still matter in a thick piece, begins at the least direct gap of 5.24 eV.", "Some polarisation reaches 1 per μm at 5.89 eV, and at 6.43 eV all of them do, a spread of 0.54 eV. By axis, it is first reached at 5.90 eV across c and 6.37 eV along c. In between, the strongest absorption falls back to 1.1 per μm, at 6.36 eV.", "Up to 12 eV, the mean ε₂, smoothed by 0.1 eV, has peaks of 0.37 at 7.1 eV, 0.45 at 8.1 eV and 3.6 at 10.7 eV.", "The remaining notes are on the crystal's structure and ground state.", "Another structure of this formula, one from Alexandria in space group P-3m1, lies 11 meV per atom below the crystal."]}, "run_times": {"this_property": ["HSE06 single point with band energies (18 atoms, 24 k-points, bands at 3 k-points, spin-polarised): 25 s on 16 vCPUs (AMD EPYC).", "r²SCAN+U single point with independent-particle optics (18 atoms, 160 k-points, 80-point k-mesh for the optics, 166 bands, k·p interpolation between the k-points, spin-polarised): 47 s on 16 vCPUs (AMD EPYC).", "r²SCAN+U single point with independent-particle optics (18 atoms, 160 k-points, 1 k-point for the optics, 63 empty bands, spin-polarised): 39 s on 16 vCPUs (AMD EPYC).", "Together these used 30 vCPU-minutes."]}}